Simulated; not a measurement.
{"what": "the C 1s, Al 2p, Mo 3d and O 1s XPS lines at a defect", "defect": "C in place of O", "place": "0.9 Å from the electrode's outer plane at interface 1", "stack": "amorphous Al₂O₃ between Mo(110) electrodes with 6.2 more O per nm²", "series": ["XPS lines: Impurities in place of O at interface 1, in a stack of amorphous Al₂O₃ between Mo(110) electrodes with 6.2 more O per nm², by the element", "XPS lines: C in place of O at the interface, for amorphous Al₂O₃ between electrodes, by the electrode"], "model": "The clean cell has 259 atoms and an area of 112 Å², with sides of 10.3 and 10.9 Å. It repeats the electrode and the oxide with no vacuum, so it's a shorted capacitor with two interfaces, whose outer planes of metal are 19.3 Å apart. The electrode is 5 atomic planes of bcc Mo(110). It has r²SCAN's lattice. The oxide has 7 O atoms beyond its formula for each interface. So thin a glass lies partly in layers along the electrodes. The learned potential PET-MAD melted the oxide and cooled it over 19 ps to its bulk's density, with springs that kept the electrode whole and the layers from mixing. r²SCAN took one of 3 such stacks, in which less space charge was frozen than in the lowest, tried 14 local disturbances on it (none of the last round lowered it by over 0.06 eV), and relaxed its atoms and period. It is one model, and a real interface has many structures. A barrier comes from a straight line through the oxide's inner potentials, extended towards the metal, though in a glass they can bend. ", "method": "XPS binding energies by ΔSCF in VASP 6.6.1, with plane waves to 420 eV and PAW potentials, in the meta-GGA r²SCAN, the meta-GGA LAK and the GGA PBEsol, each self-consistent. A binding energy is the total energy with one core electron taken from one atom, less the ground state's, with the atoms held. The valence electrons relax about the hole. The hole is spherical and has no spin, and the other core electrons are frozen, so there are no multiplets, spin–orbit splittings, satellites or widths. The structures were relaxed beforehand in our DFT code's r²SCAN. The runs have the one k-point (¼, ¼, 0), 0.2 eV of Gaussian smearing and no spin. The electron goes to the Fermi level, so the cell stays neutral. The hole's periodic images are removed by this study's own model of a Gaussian charge between grounded plates, with the oxide's calculated optical permittivity. The metal's electrons screen the hole, partly on its own atom, whose gain is counted in the bands within about 1 eV of the Fermi level. Holes are made only in the metal and within about 5.5 Å of it, since in so small a cell a further one and its images can pull the oxide's conduction band down to the Fermi level. The defect has the lowest form that a search found near its site, from starts that were built by rule or proposed by learned potentials. It's named as it was built, and its bonds show what it became. Only a few of the added and near atoms have a hole. Most near ones were picked for a bond to an added atom or for the largest change of their potential in our DFT code, so they aren't typical. The Fermi level sets its charge. Its own images are removed by that model too, with the static permittivity and a charge that is fitted to the far atoms' levels. The PAW files are Al_GW, C, Mo_sv and O. Where mixing didn't settle, a run went on by direct minimisation, and any error from FEXCP is that first try's.", "known_errors": "Against measurements, this study's HSE06 values (r²SCAN's at metals) were off on average by 0.32 eV (28.4%) in 55 shifts of atoms at interfaces or defects (with the right sign in 50 of the 51 of 0.3 eV or more), 0.33 eV (12.1%) in 16 shifts between layers (with the right sign in 16 of the 16 of 0.3 eV or more) and 0.42 eV (42% of a typical shift of 1 eV) in 38 lines counted from another element's or from a metal's Fermi level. Our marks are 25% with nine right signs in ten for each of the first two groups, and 0.5 eV for the third. By those, the first misses. Without GeO₂'s values, whose miss led us to change Ge's PAW file, the first group was 0.29 eV (26.6%) off, and the first misses. 49 more measured values have no calculated one. A measured peak's assignment to a bonding is itself often inferred, and some were measured on another shell, as Ga's and Ge's 3d. Of the shifts in the first two groups, O's 12 were 0.50 eV (32.1%) off. As a test of the frozen core, HSE06's shifts between gas molecules were set against all-electron ΔSCF in PySCF: C 1s was, on average over 6 shifts, 0.09 eV (2%) off, mostly too large; Al 2p was, on average over 2 shifts, 0.15 eV (12%) off; Mo 3d was, in one shift, 0.33 eV (7%) too large; O 1s was, on average over 15 shifts, 0.02 eV (1%) off. The oxide's binding energies include this model's interface dipole, and are probably too high: against 18 measurements, such stacks' barriers for electrons in our DFT code's HSE06 were 0.8 eV off on average (25%) with oxidised interfaces and 1.3 eV (42%) with stoichiometric ones, mostly too low. In r²SCAN, in two stacks on Ru, a 4 × 4 mesh of k-points lowered the metal's line by 0.12 to 0.13 eV, which can be most of a metal atom's shift, and six of the oxide's by up to 0.06 eV (6% of a shift of 1 eV). In four stacks, twice the area moved eight of the oxide's lines by −0.07 to +0.12 eV. It raised most those whose hole draws part of an electron into the oxide, as happens where the barrier is low. ", "notes": ["With the defect, C260 lies 1.7 Å from the site of O150, on which it was put; 11 bonds beyond the defect's own atoms have formed or broken, so the changes include a rearrangement of the stack."], "conventions": "A shift is positive where the binding energy is higher, and counts from a layer's mean line in the clean stack: Al 2p and O 1s from that of the amorphous Al₂O₃ and Mo 3d from that of the electrode. A mean line is that of the layer's regular inner atoms, with their mean initial state and the mean screening of up to three of them. In the oxide they are those 3 to 5.5 Å from the metal, which screens them more than it would a thick film, and so unevenly that this zero is uncertain by a few tenths of an eV. A shift's initial-state part is that of the core's Kohn–Sham level in the ground state, and its final-state part is the rest, which comes from how the hole is screened. Each binding energy is calculated as a difference from the same line in a gas, and put on an absolute scale by the measured C 1s at 290.91 eV in CH₄ (as given in Huang, J. Chem. Theory Comput., 20, 7990, 2024), Al 2p at 79.33 eV in Al(C₅H₇O₂)₃ (as given in Schaaf, Lawrence Berkeley Laboratory preprint LBL-4176, 1975, on an old scale that is probably about 0.2 eV low), Mo 3d₅/₂ at 233.9 eV in Mo(C₅H₅)₂H₂ (as given in Wiebelhaus, Inorg. Chem.) and O 1s at 539.9 eV in H₂O (as given in Huang, J. Chem. Theory Comput., 20, 7990, 2024). A shift uses no measured value. Bader charges are our DFT code's, in r²SCAN, without the hole. Atoms keep their numbers in the clean stack. A depth counts from the plane that divides two layers, which an interface's own atoms can lie on either side of. Added atoms follow the last. A change is an atom's binding energy with the defect, less its own in the clean stack. Places in Å count from the defect's centre, with z across the layers.", "mean_lines_of_the_clean_stack": [{"line": "Mo 3d", "layer": "electrode", "inner_atoms": 16, "of_which_a_hole_counts_in_the_mean": 1, "shift_eV": "the zero", "Mo 3d₅/₂ binding energy from the Fermi level, eV": {"r²SCAN": 228.07, "LAK": 228.12, "PBEsol": 228.13}, "standard_deviation_of_their_initial_state_shifts_in_PBEsol_eV": 0.01}, {"line": "Al 2p", "layer": "amorphous Al₂O₃", "inner_atoms": 22, "of_which_a_hole_counts_in_the_mean": 3, "shift_eV": "the zero", "Al 2p binding energy from the Fermi level, eV": {"r²SCAN": 75.41, "LAK": 75.43, "PBEsol": 75.36}, "standard_deviation_of_their_initial_state_shifts_in_PBEsol_eV": 0.25, "part of the line that is screening by the other layers, in the continuum model, eV": -0.49}, {"line": "O 1s", "layer": "amorphous Al₂O₃", "inner_atoms": 34, "of_which_a_hole_counts_in_the_mean": 3, "shift_eV": "the zero", "O 1s binding energy from the Fermi level, eV": {"r²SCAN": 531.95, "LAK": 531.96, "PBEsol": 531.96}, "standard_deviation_of_their_initial_state_shifts_in_PBEsol_eV": 0.45, "part of the line that is screening by the other layers, in the continuum model, eV": -0.55}], "the_same_atoms_in_the_clean_stack": [{"atom": "Al113", "place": "2.5 Å into the amorphous Al₂O₃ from the electrode's outer plane at interface 1", "bonds_angstrom": {"O214": 1.802, "O97": 1.835, "O227": 1.843, "O251": 1.884, "O150": 2.048}, "bader_charge": 2.56, "Al 2p shift, eV": {"r²SCAN": -0.81, "LAK": -0.84, "PBEsol": -0.75}, "parts_of_PBEsol's_shift_eV": {"initial_state": -0.17, "final_state": -0.58}, "Al 2p binding energy from the Fermi level, eV": {"r²SCAN": 74.6, "LAK": 74.59, "PBEsol": 74.61}, "its_gain_of_electrons_with_the_hole_in_r²SCAN": 0.08}, {"atom": "Mo70", "place": "in the electrode's outer plane at interface 1", "bonds_angstrom": {"O150": 2.087, "O251": 2.108, "O252": 2.124, "Mo53": 2.65, "Mo58": 2.716, "Mo57": 3.106, "Mo54": 3.168}, "bader_charge": 0.8, "Mo 3d shift, eV": {"r²SCAN": 0.42, "LAK": 0.38, "PBEsol": 0.42}, "parts_of_PBEsol's_shift_eV": {"initial_state": 0.56, "final_state": -0.14}, "Mo 3d₅/₂ binding energy from the Fermi level, eV": {"r²SCAN": 228.49, "LAK": 228.5, "PBEsol": 228.55}}, {"atom": "O247", "place": "1.1 Å outside the electrode's outer plane at interface 1", "bonds_angstrom": {"Al225": 1.782, "Mo80": 2.18, "Mo65": 2.189, "Mo76": 2.297, "Mo71": 2.344}, "bader_charge": -1.43, "O 1s shift, eV": {"r²SCAN": -0.43, "LAK": -0.6, "PBEsol": -0.21}, "parts_of_PBEsol's_shift_eV": {"initial_state": 1.28, "final_state": -1.49}, "O 1s binding energy from the Fermi level, eV": {"r²SCAN": 531.52, "LAK": 531.37, "PBEsol": 531.74}}], "with_the_defect": [{"place": "0.9 Å outside the electrode's outer plane at interface 1", "new_bonds_angstrom": {"Mo67–C260": 2.01, "Mo70–C260": 2.28, "Mo71–C260": 2.02, "Mo78–O251": 2.15, "Mo79–O251": 2.1, "Mo80–O251": 2.18, "Mo80–C260": 2.34, "Al113–C260": 1.88, "Al217–O251": 1.94}, "broken_bonds_angstrom": {"Mo66–O251": 5.47, "Mo67–O251": 3.37, "Mo70–O251": 5.51, "Mo71–O247": 2.93, "Mo72–O163": 2.78, "Mo80–O165": 3.33, "Al113–O251": 3.49}, "atoms_with_a_hole": [{"atom": "C260", "which": "added", "place": "0.9 Å outside the electrode's outer plane at interface 1", "bonds_angstrom": {"Al113": 1.885, "Mo67": 2.012, "Mo71": 2.019, "Mo70": 2.281, "Mo80": 2.336}, "bader_charge": -1.82, "C 1s binding energy from the Fermi level, eV": {"r²SCAN": 282.12, "LAK": 282.03, "PBEsol": 282.53}}, {"atom": "Al113", "which": "bonded to the added C", "place": "2.8 Å into the amorphous Al₂O₃ from the electrode's outer plane at interface 1", "bonds_angstrom": {"O97": 1.715, "O214": 1.764, "O227": 1.771, "C260": 1.885}, "bader_charge": 2.53, "Al 2p shift, eV": {"r²SCAN": -1.85, "LAK": -1.87, "PBEsol": -1.72}, "parts_of_PBEsol's_shift_eV": {"initial_state": -1.16, "final_state": -0.56}, "Al 2p binding energy from the Fermi level, eV": {"r²SCAN": 73.56, "LAK": 73.57, "PBEsol": 73.64}, "its_gain_of_electrons_with_the_hole_in_r²SCAN": 0.01, "change_eV": {"r²SCAN": -1.04, "LAK": -1.03, "PBEsol": -0.97}, "parts_of_PBEsol's_change_eV": {"initial_state": -0.99, "final_state": 0.02}}, {"atom": "Mo70", "which": "bonded to the added C", "place": "in the electrode's outer plane at interface 1", "bonds_angstrom": {"O252": 2.103, "C260": 2.281, "Mo53": 2.609, "Mo58": 2.642, "Mo67": 2.707, "Mo71": 2.71, "Mo54": 3.103, "Mo57": 3.109, "Mo75": 3.201, "Mo66": 3.261}, "bader_charge": 0.53, "Mo 3d shift, eV": {"r²SCAN": 0.04, "LAK": 0.01, "PBEsol": 0.03}, "parts_of_PBEsol's_shift_eV": {"initial_state": 0.16, "final_state": -0.13}, "Mo 3d₅/₂ binding energy from the Fermi level, eV": {"r²SCAN": 228.1, "LAK": 228.13, "PBEsol": 228.16}, "change_eV": {"r²SCAN": -0.39, "LAK": -0.37, "PBEsol": -0.39}, "parts_of_PBEsol's_change_eV": {"initial_state": -0.39, "final_state": 0.0}}, {"atom": "O247", "which": "3.2 Å from the defect's centre", "place": "1.3 Å outside the electrode's outer plane at interface 1", "bonds_angstrom": {"Al225": 1.771, "Mo76": 2.082, "Mo65": 2.152, "Mo80": 2.216}, "bader_charge": -1.39, "O 1s shift, eV": {"r²SCAN": -0.78, "LAK": -0.95, "PBEsol": -0.54}, "parts_of_PBEsol's_shift_eV": {"initial_state": 0.94, "final_state": -1.48}, "O 1s binding energy from the Fermi level, eV": {"r²SCAN": 531.18, "LAK": 531.01, "PBEsol": 531.42}, "change_eV": {"r²SCAN": -0.34, "LAK": -0.35, "PBEsol": -0.33}, "parts_of_PBEsol's_change_eV": {"initial_state": -0.34, "final_state": 0.01}}], "near_atoms_angstrom": {"C260": [0.0, 0.0, 0.0], "Al113": [-0.01, 0.15, 1.88], "Mo67": [1.29, 1.12, -1.06], "Mo71": [-1.38, -1.0, -1.08], "Mo70": [1.27, -1.59, -1.04], "Mo80": [-1.3, 1.75, -0.84], "O227": [-1.6, -0.35, 2.47], "O97": [0.36, 1.71, 2.48], "O247": [-2.99, 0.98, 0.37], "O214": [0.76, -1.04, 2.93], "Mo54": [-0.19, 0.09, -3.21], "O251": [-0.7, 3.3, 0.57], "O252": [2.24, -2.77, 0.4], "Al225": [-2.9, 0.74, 2.12], "Mo66": [3.77, 0.5, -0.87], "Mo78": [0.87, 3.71, -0.85], "Mo75": [-1.18, -3.64, -1.05]}, "PBEsol's initial-state changes of the near atoms' lines, with no hole, eV": {"Al113 2p": -0.99, "Mo67 3d": -0.2, "Mo71 3d": -0.27, "Mo70 3d": -0.39, "Mo80 3d": 0.18, "O227 1s": 0.13, "O97 1s": -0.21, "O247 1s": -0.34, "O214 1s": 0.2, "Mo54 3d": 0.0, "O251 1s": -0.09, "O252 1s": -0.11, "Al225 2p": -0.14, "Mo66 3d": -0.38, "Mo78 3d": 0.27, "Mo75 3d": -0.38}}], "agreement_of_the_functionals_on_the_changes": {"margin": 0.1, "all methods": {"on_each_atom's_sign": {"agree": 3, "disagree": 0}, "on_each_pair's_order": {"agree": 2, "disagree": 0, "too_close_to_tell": 1}}, "LAK against r²SCAN": {"on_each_atom's_sign": {"agree": 3, "disagree": 0}, "on_each_pair's_order": {"agree": 2, "disagree": 0, "too_close_to_tell": 1}, "mean_difference": 0.00667, "mean_absolute_difference_as_percent_of_the_mean_size": 2.3, "mean_absolute_difference_in_changes_between_atoms_as_percent_of_their_mean_size": 4.3}, "PBEsol against r²SCAN": {"on_each_atom's_sign": {"agree": 3, "disagree": 0}, "on_each_pair's_order": {"agree": 2, "disagree": 0, "too_close_to_tell": 1}, "mean_difference": 0.0267, "mean_absolute_difference_as_percent_of_the_mean_size": 4.5, "mean_absolute_difference_in_changes_between_atoms_as_percent_of_their_mean_size": 10.0}}, "median minutes for one hole on 32 CPUs, with each functional starting from the last one's orbitals": {"PBEsol": 8.9, "r²SCAN": 5.1, "LAK": 4.6}, "run_times": ["single points of the ground state in VASP, in PBEsol, then r²SCAN, then LAK, 2 runs (259 atoms): 910 to 1,511 s each on 32 vCPUs (AMD EPYC).", "single points with a core hole in VASP, in PBEsol, then r²SCAN, then LAK, 14 runs (259 atoms): 802 to 3,497 s each on 32 vCPUs (AMD EPYC, Intel Xeon)."]}